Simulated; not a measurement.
{"formula": "RbKFe2Br8", "space_group": "P-1", "property": "altermagnetism and spin splitting", "method": {"name": "r²SCAN+U+rVV10 (U = 2.5 eV on Fe)", "program": "dft", "known_error": "Its classing of a given order agreed with a second analysis for all 137 antiferromagnets in our tests, so it is as sure as the calculated order and structure."}, "notes": ["The remaining notes are on the crystal's structure and ground state.", "In our tests on five chlorides and bromides, the gap in r²SCAN with a U was up to 1.5 eV too narrow.", "r²SCAN+U+rVV10 can choose the wrong magnetic order, or give one to a crystal that really has none."], "structure": {"cell": {"a": 6.239, "b": 6.582, "c": 11.13, "alpha": 89.71, "beta": 88.99, "gamma": 70.86}, "sites": [["Rb", "1a", 0, 0, 0], ["K", "1b", 0, 0, 0.5], ["Fe", "2i", 0.4767, 0.4191, 0.2543], ["Br", "2i", 0.1334, 0.6256, 0.7456], ["Br", "2i", 0.2662, 0.7895, 0.2553], ["Br", "2i", 0.4026, 0.2606, 0.4329], ["Br", "2i", 0.4101, 0.2627, 0.075]], "relaxed_in": "r²SCAN+U+rVV10 (U = 2.5 eV on Fe)", "starting_structure": "a calculated one from the Alexandria database"}, "values": {"is_altermagnet": false, "largest_spin_moment_within_a_sphere_μB": 3.89}, "ground_state": {"method": "r²SCAN+U+rVV10", "program": "dft", "energy_above_hull_meV_per_atom": 31, "magnetic_order": "antiferromagnetic"}, "notes_on_the_results": {"notes": ["In the calculated order, spins are parallel out to 6.24 Å, and opposed in all of the Fe–Fe pairs at 6.58 Å and in all at 7.44 Å. The real crystal's pattern can be another.", "It isn't an altermagnet, since a translation takes one spin's atoms to the other's, which makes the two spins' bands the same at every k-point. None of the orders that were searched is one.", "The remaining notes are on the crystal's structure and ground state.", "The crystal's relaxation began in space group C2/m with 12 atoms in the primitive cell, and didn't keep that symmetry."]}}